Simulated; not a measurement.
{"material": "amorphous Sn₅₃Zn₂₂Si₁₅In₁₀ oxide", "family": "amorphous oxide semiconductors", "design": {"base": "Sn", "second": "In", "second_percent": 10, "third": "Zn", "third_percent": 22, "fourth": "Si", "fourth_percent": 15}, "nominal_atomic_percent": {"In": 3.66, "O": 63.37, "Si": 5.49, "Sn": 19.41, "Zn": 8.06}, "method": "One cell of this glass, which learned potentials quenched from the melt and DFT then relaxed. One cell's values scatter about the glass's. Springs kept the hot anions from pairing. So fast a quench leaves more disorder than a real glass has, and the composition may really crystallise or unmix. VASP then calculated the cells in r²SCAN+rVV10 at one k-point, without spin. A cell counts as relaxed if no force is over 0.15 eV/Å. A learned potential proposes how the ions follow a strain or a field, and directions in which it slides are pinned. That can leave one cell's modulus a fifth too high. The moduli are Voigt's averages, an upper bound. Neighbours are counted within 1.32 times the cation's usual distance to its three nearest anions, and their means are over the cations. The mean bond length averages each kind of bond's median. The formation energy is from the elements' crystals and molecules, whose runs had their own cutoff and k-meshes, with no correction. The electrons' responses are plain r²SCAN's. The spectrum is of independent electrons on a finer mesh, with the empty bands raised by HSE06's shift. Tauc's line is fitted where α is 30,000 to 200,000 per cm, and no gap is given where it ends well below the cells' lowest transitions. The index is at 633 nm, from ε∞ in a finite field, with that spectrum's dispersion.", "check_against_measurements": {"summary": "Against measurements on dense films and bulk glasses of oxides and oxynitrides, this method's mean error, and its root-mean-square error in a change, were: density 1% low and 5% (45 cases); Young's modulus 18% low and 21% (29 cases); index 1% high and 3% (34 cases); dielectric constant κ 3% low and 37% (76 cases); Tauc gap 13% low and 23% (31 cases, and 1 with no value). Over amorphous materials of all sorts, they were 1% high and 2% for 50 bond lengths, and 1% high and 13% for 53 coordination numbers. No formation energy or thermal conductivity was compared.", "properties": {"density": {"bar": "met", "least_change_taken_as_resolved": "12%"}, "Young's modulus": {"bar": "missed, with an error in a change of 21% (23% among films), against a bar of 11% and 64% for predicting no change", "least_change_taken_as_resolved": "26%"}, "refractive index": {"bar": "missed, with an error in a change of 4.1% among films, against a bar of 3.5% and 19% for predicting no change", "least_change_taken_as_resolved": "7%"}, "dielectric constant κ": {"bar": "missed, with an error in a change of 37% (45% among films), against a bar of 15% and 90% for predicting no change", "least_change_taken_as_resolved": "57%"}, "mean bond length": {"bar": "missed, with an error in a change of 2.7% among films, against a bar of 2% and 22% for predicting no change", "least_change_taken_as_resolved": "4%"}, "mean coordination number": {"bar": "missed, with an error in a change of 13% (15% among films), against a bar of 10% and 69% for predicting no change", "least_change_taken_as_resolved": "17%"}}}, "atoms_in_the_cell": {"In": 4, "O": 62, "Si": 5, "Sn": 19, "Zn": 8}, "density_g_per_cm3": 6.099, "youngs_modulus_gpa": 121.475, "mean_coordination": 5.278, "mean_bond_length_angstrom": 2.009, "formation_energy_ev_per_atom": -1.905, "bulk_modulus_gpa": 106.908, "shear_modulus_gpa": 46.342, "failures": [], "structure_from_the_learned_potential": {"cubic_cell_side_angstrom": 10.607, "positions_angstrom": {"In": [[1.441, 1.303, 6.042], [7.028, 5.383, 1.548], [9.903, 5.926, 0.055], [8.615, 8.7, 8.239]], "O": [[0.334, 4.162, 10.218], [6.775, 7.949, 8.947], [4.615, 1.621, 10.52], [10.295, 1.499, 0.553], [4.901, 5.381, 6.627], [2.688, 6.936, 5.738], [8.744, 6.968, 3.778], [7.609, 10.582, 7.036], [2.257, 10.47, 2.102], [1.507, 3.311, 6.821], [9.759, 1.373, 8.839], [7.422, 1.613, 1.251], [7.171, 4.972, 7.939], [8.135, 10.331, 9.761], [6.273, 6.363, 4.543], [5.339, 3.406, 4.384], [3.066, 5.599, 3.308], [7.901, 4.549, 10.439], [7.681, 0.969, 3.76], [8.267, 7.01, 0.905], [4.498, 8.738, 3.296], [2.582, 2.687, 9.602], [7.888, 7.079, 6.48], [2.271, 5.287, 8.304], [5.146, 8.269, 6.547], [1.515, 1.016, 8.121], [0.135, 7.448, 1.454], [10.592, 9.551, 9.426], [10.266, 2.426, 3.079], [5.649, 6.803, 1.262], [7.091, 2.391, 9.071], [9.427, 6.808, 8.825], [6.896, 2.63, 6.335], [2.643, 9.81, 10.048], [9.592, 3.717, 7.814], [4.004, 1.032, 7.033], [5.067, 1.036, 2.655], [5.388, 9.71, 0.708], [1.66, 10.047, 5.248], [0.923, 4.746, 4.504], [9.805, 9.076, 6.487], [7.382, 9.255, 2.107], [1.925, 8.853, 7.72], [0.773, 7.89, 4.032], [7.326, 8.929, 4.787], [5.383, 3.888, 1.663], [8.547, 4.699, 5.451], [9.638, 9.957, 1.072], [2.742, 2.113, 4.535], [2.985, 5.331, 0.223], [0.213, 6.395, 6.539], [2.586, 3.021, 1.792], [7.81, 4.009, 2.949], [5.284, 10.44, 8.848], [4.075, 7.101, 9.165], [5.438, 0.229, 5.076], [5.31, 4.338, 9.566], [9.793, 10.012, 3.563], [10.557, 4.987, 2.141], [2.687, 7.562, 1.637], [9.754, 1.417, 5.96], [1.537, 7.348, 9.794]], "Si": [[2.74, 6.257, 9.489], [9.749, 0.231, 10.155], [1.492, 8.896, 9.248], [7.591, 7.293, 4.876], [6.866, 4.027, 9.315]], "Sn": [[5.534, 10.185, 6.91], [5.547, 6.786, 7.902], [9.106, 5.605, 7.273], [9.663, 4.207, 3.817], [3.6, 9.229, 1.367], [8.783, 10.383, 5.301], [3.377, 0.894, 8.965], [6.436, 4.479, 5.7], [8.415, 2.019, 7.462], [6.059, 9.979, 3.379], [1.848, 5.228, 6.362], [1.318, 6.479, 2.772], [3.931, 3.531, 0.252], [6.403, 0.692, 10.329], [9.161, 0.953, 2.24], [9.127, 8.301, 2.238], [0.732, 2.904, 8.715], [1.065, 8.269, 6.039], [6.366, 2.545, 2.823]], "Zn": [[4.054, 6.152, 1.788], [4.382, 7.374, 4.832], [1.191, 9.709, 3.424], [0.67, 3.156, 1.264], [2.59, 3.809, 3.669], [4.531, 1.934, 5.386], [3.148, 1.389, 2.736], [6.603, 8.153, 0.317]]}}, "structure_relaxed_by_dft": {"cubic_cell_side_angstrom": 10.597, "positions_angstrom": {"In": [[1.465, 1.312, 6.048], [7.036, 5.383, 1.558], [9.907, 5.929, 0.048], [8.602, 8.688, 8.221]], "O": [[0.33, 4.161, 10.212], [6.768, 7.927, 8.928], [4.605, 1.62, 10.504], [10.295, 1.493, 0.545], [4.883, 5.357, 6.615], [2.689, 6.934, 5.747], [8.735, 6.964, 3.766], [7.59, 10.573, 7.021], [2.255, 10.471, 2.092], [1.487, 3.31, 6.83], [9.731, 1.366, 8.829], [7.414, 1.612, 1.244], [7.158, 4.97, 7.927], [8.118, 10.315, 9.746], [6.265, 6.355, 4.528], [5.33, 3.423, 4.364], [3.098, 5.623, 3.334], [7.881, 4.541, 10.429], [7.672, 0.982, 3.761], [8.268, 7.007, 0.893], [4.482, 8.736, 3.293], [2.57, 2.686, 9.589], [7.882, 7.067, 6.466], [2.286, 5.285, 8.298], [5.138, 8.243, 6.533], [1.499, 0.994, 8.126], [0.144, 7.444, 1.454], [10.577, 9.535, 9.411], [10.261, 2.413, 3.078], [5.665, 6.818, 1.297], [7.065, 2.386, 9.053], [9.416, 6.805, 8.813], [6.859, 2.629, 6.327], [2.639, 9.797, 10.043], [9.569, 3.708, 7.809], [3.981, 1.032, 7.032], [5.068, 1.034, 2.641], [5.388, 9.703, 0.708], [1.65, 10.049, 5.245], [0.942, 4.733, 4.504], [9.793, 9.061, 6.472], [7.38, 9.262, 2.104], [1.935, 8.842, 7.713], [0.778, 7.886, 4.032], [7.316, 8.927, 4.778], [5.385, 3.89, 1.648], [8.539, 4.689, 5.444], [9.628, 9.944, 1.064], [2.764, 2.127, 4.549], [2.973, 5.324, 0.238], [0.22, 6.379, 6.539], [2.593, 3.023, 1.803], [7.816, 4.0, 2.949], [5.269, 10.419, 8.835], [4.074, 7.107, 9.183], [5.422, 0.232, 5.073], [5.283, 4.335, 9.543], [9.782, 10.002, 3.553], [10.557, 4.984, 2.152], [2.694, 7.544, 1.622], [9.738, 1.431, 5.948], [1.523, 7.336, 9.784]], "Si": [[2.737, 6.252, 9.493], [9.735, 0.223, 10.141], [1.49, 8.886, 9.241], [7.581, 7.292, 4.866], [6.846, 4.025, 9.3]], "Sn": [[5.516, 10.159, 6.898], [5.522, 6.768, 7.895], [9.102, 5.596, 7.267], [9.671, 4.194, 3.822], [3.597, 9.218, 1.367], [8.781, 10.378, 5.294], [3.362, 0.888, 8.959], [6.433, 4.486, 5.683], [8.391, 2.015, 7.446], [6.051, 9.971, 3.376], [1.859, 5.22, 6.362], [1.331, 6.475, 2.773], [3.918, 3.523, 0.249], [6.39, 0.687, 10.317], [9.147, 0.952, 2.232], [9.121, 8.295, 2.229], [0.708, 2.884, 8.718], [1.068, 8.263, 6.033], [6.364, 2.547, 2.816]], "Zn": [[4.07, 6.133, 1.782], [4.362, 7.343, 4.793], [1.192, 9.709, 3.417], [0.677, 3.145, 1.27], [2.637, 3.819, 3.669], [4.561, 1.96, 5.417], [3.149, 1.386, 2.762], [6.598, 8.141, 0.294]]}}, "run_times": ["melt and quench on the learned potential PET-MAD-S 1.6 (with VASP's single points, to correct its pressure), 6 runs (98 to 101 atoms): 2,228 to 5,433 s each on 16 vCPUs (AMD EPYC, Intel Xeon).", "r²SCAN+rVV10 relaxation in VASP, 6 runs (98 to 101 atoms): 750 to 2,208 s each on 16 vCPUs (AMD EPYC, Intel Xeon).", "r²SCAN response to a field in VASP, 4 runs (98 to 101 atoms): 1,291 to 3,472 s each on 16 vCPUs (AMD EPYC, Intel Xeon).", "r²SCAN+rVV10 force constants in VASP, 4 runs (98 to 101 atoms): 1,807 to 4,738 s each on 16 vCPUs (AMD EPYC, Intel Xeon).", "r²SCAN+rVV10 elastic constants in VASP, 6 runs (98 to 101 atoms): 2,611 to 8,434 s each on 16 vCPUs (AMD EPYC, Intel Xeon).", "HSE06 levels in VASP, 4 runs (98 to 101 atoms): 248 to 294 s each on 16 vCPUs (AMD EPYC, Intel Xeon).", "r²SCAN optical spectrum in VASP, 4 runs (98 to 101 atoms): 1,422 to 2,713 s each on 16 vCPUs (AMD EPYC, Intel Xeon)."]}